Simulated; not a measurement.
{"formula": "Tl8Pb", "space_group": "I4/mmm", "property": "orbital make-up of the electronic states", "method": {"name": "r²SCAN, with Löwdin's projections of the states", "program": "our DFT code", "known_error": "In our tests on 61 crystals, our DFT code and VASP agreed within 0.05 eV on a centre and 1 point on a share nine times in ten, but another choice of orbitals often changes a share by 10 to 60% of itself, and typically moves a centre by 0.1 eV, or by 0.3 for an early metal's d and 0.7 for a metal's p."}, "notes": ["Our DFT code projects the states on free atoms' orbitals, made orthogonal by Löwdin's method, and our own script averages over energy, so counts and shares are approximate.", "A shell's centre is the mean energy of the middle 80% of its filled states, over all its element's atoms, and its marks are the means around their 10% and 90% points. Its count includes its share of the bonds, so a formally empty shell has one too.", "Energies are from the Fermi level, and states are counted down to −17 eV. A shell may have gaps between its marks, so its centre is a mean and needn't be a level. Weight in a distant band can pull a mark far out, and the centre too.", "Densities of states are of both spins, and are converged to about 5%, except beside narrow peaks and in dips. Those at the Fermi level are averaged over about 0.1 eV, so beside a steep edge they take in its tail.", "The rest of the states lies in shells that aren't named, such as most elements' outer s, or in no orbital, as between the atoms.", "These states are calculated without spin–orbit coupling, which would split Pb 6p and Tl 6p."], "structure": {"cell": {"a": 11.878, "c": 3.863}, "sites": [["Tl", "8h", 0.3335, 0.3335, 0], ["Tl", "8i", 0.3338, 0, 0], ["Pb", "2a", 0, 0, 0]], "relaxed_in": "r²SCAN", "starting_structure": "a calculated one from the Alexandria database"}, "values": {"filled_shells": {"Tl 6s": {"electrons_per_atom": 1.6, "centre_eV": -5.74, "lower_mark_eV": -8.6, "upper_mark_eV": -2.6}, "Tl 6p": {"electrons_per_atom": 1.4, "centre_eV": -3.26, "lower_mark_eV": -8.8, "upper_mark_eV": -0.4}, "Pb 6s": {"electrons_per_atom": 1.7, "centre_eV": -8.15, "lower_mark_eV": -10.3, "upper_mark_eV": -4.1}, "Pb 6p": {"electrons_per_atom": 2.1, "centre_eV": -2.39, "lower_mark_eV": -7.6, "upper_mark_eV": -0.4}}, "states_at_the_fermi_level_per_eV_per_atom": 0.42, "mean_states_per_eV_per_atom_in_ranges_from_the_fermi_level": {"−1.5 to 0 eV": 0.52, "−0.3 to 0 eV": 0.46, "0 to 0.3 eV": 0.46, "0 to 1.5 eV": 0.49}, "shares_at_the_fermi_level_percent": {"Tl 6p": 66, "Tl 6s": 19, "Pb 6p": 12, "Pb 6s": 1, "the rest": 2}, "states_at_the_fermi_level_per_eV_per_atom_of_its_element": {"Tl 6s": 0.088, "Tl 6p": 0.31, "Pb 6s": 0.052, "Pb 6p": 0.45}}, "ground_state": {"method": "r²SCAN", "program": "our DFT code", "energy_above_hull_meV_per_atom": 11, "magnetic_order": "none"}, "notes_on_the_results": {"notes": ["Within 1.5 eV of the Fermi level the density of states, per eV and atom and averaged over about 0.1 eV, is highest (0.65) at −0.75 eV. Within 1.5 eV of the Fermi level it is lowest (0.42) at the Fermi level."]}, "run_times": {"this_property": ["Our DFT code, r²SCAN single point with density of states (9 atoms, 10×10×10 k-mesh, 18×18×18 k-mesh for the density of states): 90 s on 16 vCPUs (Intel Xeon)."]}}